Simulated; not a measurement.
{"formula": "Ca3TeO6", "space_group": "P2_1/c", "property": "point defect", "of": {"defect": "Sb on Te's site"}, "method": {"name": "HSE06 supercell at one k-point, with the atoms held where r²SCAN left them after a search in PBEsol, and corrected for its size", "program": "VASP 6.6.1, with our DFT code for the band gap and the permittivities, and pydefect 0.10.1 for the correction", "known_error": "Only two deep acceptors' levels were checked, which were 0.06 and 0.13 eV deeper than measured; it binds localised holes less deeply than our study in r²SCAN, by up to 2 eV in the widest gaps."}, "notes": ["Charges from +1 to −1 were calculated, in a supercell of 80 atoms whose images lie 11.1 Å apart. There, at one mean-value k-point, away from Γ, VASP relaxed eleven defect structures with PBEsol, and then, with r²SCAN, the best at each charge that the defect held. A relaxation stops, often at its first step in the second functional, once it is predicted to gain under 4 meV more in the first or 8 meV in the second, and that gain is counted. One that runs out of steps may have up to 50 meV left. The size correction (after Kumagai and Oba) uses a static permittivity of 11.5 to 17.8 by axis.", "VASP then ran HSE06 on four of the defect's structures and on the perfect cell, with the atoms held. Those are the states that were stable in r²SCAN or might become so, and the hybrid hasn't tested any other charge. The valence-band top is the perfect cell's highest level, moved by r²SCAN's step from its k-point to the true top, and the gap of 5.5 eV is HSE06's by our DFT code. These values leave out spin–orbit coupling, which hardly changes the ground state's gap.", "No charge more negative than −1 was calculated, so any level at which this Sb takes electrons into its own s shell is missing. This Sb has no valence electron left to give once the defect's charge is −1, so at +1 the further holes are on the host's atoms. Only the nearest neighbours are listed, so longer bonds may be left out.", "The remaining notes are on the crystal's structure and ground state.", "The gap in r²SCAN is typically 20 to 30% too narrow, by our tests."], "caution": "Some of these results are doubtful; see the notes after them.", "values": {"host_band_gap_eV": 5.45, "stable_charges": [1, 0, -1], "further_charges_may_be_stable": true, "transition_levels": [{"charges": "+1/0", "above_valence_band_eV": 0.75, "below_conduction_band_eV": 4.7}, {"charges": "0/-1", "above_valence_band_eV": 0.89, "below_conduction_band_eV": 4.56}]}, "structure": {"cell": {"a": 5.566, "b": 5.812, "c": 9.742, "beta": 124.55}, "sites": [["Ca", "2a", 0, 0, 0], ["Ca", "4e", 0.2288, 0.0549, 0.745], ["Te", "2d", 0.5, 0, 0.5], ["O", "4e", 0.1689, 0.1784, 0.4505], ["O", "4e", 0.26, 0.7258, 0.43], ["O", "4e", 0.3885, 0.0542, 0.2752]], "relaxed_in": "r²SCAN", "starting_structure": "a calculated one from the Materials Project"}, "ground_state": {"method": "r²SCAN", "program": "our DFT code", "energy_above_hull_meV_per_atom": 0, "magnetic_order": "none"}, "notes_on_the_results": {"notes": ["As the Fermi level rises through the gap, the defect's charge goes from +1 to 0, then −1. (+1/0) lies 0.75 eV above the valence-band top and 4.70 eV below the conduction-band bottom. (0/−1) lies 0.89 eV above the valence-band top and 4.56 eV below the conduction-band bottom.", "Counting from the valence-band top, the study from r²SCAN's energies, in the same gap, has (+1/0) unsettled at 0.05 eV; (0/−1) at 1.39 eV. That study's energy at a charge of 0 isn't plain r²SCAN's, whose self-interaction tends to spread a carrier. The trapped hole's energy is taken from its orbital, as calculated in the same structure without that carrier.", "At a charge of −1, it has 6 O at 1.98 Å, where Te had 6 O at 1.93 Å. At a charge of 0, with one unpaired electron and 88% of the atoms' spin on two O, it has 6 O at 1.95 to 2.02 Å, where Te had 6 O at 1.93 Å. At a charge of +1, it has 6 O at 1.91 to 2.12 Å, where Te had 6 O at 1.93 Å, and one O atom has moved 0.8 Å off its site, and two O have formed a bond of 1.54 Å.", "With self-interaction taken out, the study in r²SCAN traps a hole 1.39 eV from the valence-band top, at a charge of 0. Methods can differ by half an eV or more on such a carrier, even on one structure.", "The charge 0 is stable by only 0.07 eV, which is within this method's error, so it may not be stable at all. In the study in r²SCAN, the last hole at a charge of +1 is bound hardly more deeply, if at all, than one that traps itself in the perfect crystal, which gains 0.73 eV with its self-interaction avoided. So it may belong or pass to the host, and that charge may not be stable. HSE06 often makes so wide a gap too narrow, by a few tenths of an eV or, in the widest, by over 2 eV, so levels may lie further from one edge or both than is given, and one just inside the true gap may be missed.", "Another form of this crystal is 2 meV per atom lower, so this one may be unstable to a distortion that this supercell can't hold."]}, "run_times": {"this_property": ["Our DFT code, r²SCAN single point (20 atoms, 36 k-points): 16 s on 4 vCPUs (AMD EPYC).", "Our DFT code, HSE06 single point with band energies (20 atoms, 24 k-points, bands at 5 k-points): 96 s on 16 vCPUs (AMD EPYC).", "Our DFT code, r²SCAN single point with band energies (20 atoms, 72 k-points, bands at 4 k-points): 18 s on 4 vCPUs (AMD EPYC).", "Our DFT code, r²SCAN DFPT Γ-point phonons, permittivity and Born charges with their ground state (20 atoms, 36 k-points, further k-points of its own for the field's response): 42 s on 16 vCPUs (AMD EPYC).", "pydefect, finite-size charge corrections, 19 runs: 2 to 3 s each on 4 vCPUs, summing to 51 s.", "Its runs, timed or not, include those on the perfect crystal, and the semilocal search for the defect's structures."]}}